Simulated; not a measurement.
{"formula": "TaNb2Mn9", "space_group": "R-3m", "property": "orbital make-up of the electronic states", "method": {"name": "r²SCAN, with Löwdin's projections of the states", "program": "our DFT code", "known_error": "In our tests on 61 crystals, our DFT code and VASP agreed within 0.05 eV on a centre and 1 point on a share nine times in ten, but another choice of orbitals often changes a share by 10 to 60% of itself, and typically moves a centre by 0.1 eV, or by 0.3 for an early metal's d and 0.7 for a metal's p."}, "notes": ["Our DFT code projects the states on free atoms' orbitals, made orthogonal by Löwdin's method, and our own script averages over energy, so counts and shares are approximate.", "A shell's centre is the mean energy of the middle 80% of its filled states, over all its element's atoms, and its marks are the means around their 10% and 90% points. Its count includes its share of the bonds, so a formally empty shell has one too.", "Energies are from the Fermi level, and states are counted down to −12 eV, or −17 for Ta 5d and Nb 4d. A shell may have gaps between its marks, so its centre is a mean and needn't be a level. Weight in a distant band can pull a mark far out, and the centre too.", "Densities of states are of both spins, and are converged to about 5%, except beside narrow peaks and in dips. Those at the Fermi level are averaged over about 0.1 eV, so beside a steep edge they take in its tail.", "The rest of the states lies in shells that aren't named, such as most elements' outer s, or in no orbital, as between the atoms. Most metals' empty p shells aren't projected on, so their neighbours' counts and shares take in part of that weight.", "These states are calculated without spin–orbit coupling, which would split Ta 5d.", "The remaining notes are on the crystal's structure and ground state.", "A non-collinear magnetic order, of which none was calculated, may be lower.", "r²SCAN can give a metal moments that are too large, or that the real one lacks, and can choose the wrong order.", "r²SCAN's large moments on Mn made several metals' volumes over 5% too large in our tests."], "caution": "The crystal's structure or ground state is in some doubt; see the notes after the results.", "structure": {"cell": {"a": 4.97, "c": 24.004}, "sites": [["Ta", "3a", 0, 0, 0], ["Nb", "6c", 0, 0, 0.1405], ["Mn", "3b", 0, 0, 0.5], ["Mn", "6c", 0, 0, 0.3365], ["Mn", "18h", 0.1618, 0.8382, 0.2483]], "relaxed_in": "r²SCAN", "starting_structure": "a calculated one from the Alexandria database"}, "values": {"filled_shells": {"Ta 5d": {"electrons_per_atom": 4.1, "centre_eV": -2.09, "lower_mark_eV": -4.5, "upper_mark_eV": -0.5}, "Nb 4d": {"electrons_per_atom": 4.4, "centre_eV": -2.12, "lower_mark_eV": -4.4, "upper_mark_eV": -0.5}, "Mn 3d": {"electrons_per_atom": 5.7, "centre_eV": -2.92, "lower_mark_eV": -4.4, "upper_mark_eV": -0.9}}, "states_at_the_fermi_level_per_eV_per_atom": 0.75, "mean_states_per_eV_per_atom_in_ranges_from_the_fermi_level": {"−1.5 to 0 eV": 0.95, "−0.3 to 0 eV": 0.76, "0 to 0.3 eV": 0.84, "0 to 1.5 eV": 1.16}, "shares_at_the_fermi_level_percent": {"Mn 3d": 64, "Nb 4d": 14, "Ta 5d": 12, "the rest": 10}, "states_at_the_fermi_level_per_eV_per_atom_of_its_element": {"Ta 5d": 1.05, "Nb 4d": 0.63, "Mn 3d": 0.64}}, "ground_state": {"method": "r²SCAN", "program": "our DFT code", "energy_above_hull_meV_per_atom": 128, "magnetic_order": "antiferromagnetic"}, "notes_on_the_results": {"notes": ["Within 1.5 eV of the Fermi level the density of states, per eV and atom and averaged over about 0.1 eV, is highest (1.40) at +0.45 eV. Within 1.5 eV of the Fermi level it is lowest (0.67) at −0.10 eV.", "The remaining notes are on the crystal's structure and ground state.", "In its magnetic order, a distortion strains the crystal by up to 1.4% and shifts atoms by up to 0.09 Å, which is averaged out in the structure that is given."]}, "run_times": {"this_property": ["Our DFT code, r²SCAN single point with density of states (24 atoms, 320 k-points, 1,568-point k-mesh for the density of states, spin-polarised): 5.9 min on 16 vCPUs (AMD EPYC)."]}}